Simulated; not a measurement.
{"formula": "Sb8Se3S9", "space_group": "P-1", "property": "large polarons", "method": {"name": "r²SCAN+rVV10, by Fröhlich's model and Feynman's solution of it, from the band masses, the Born charges and the vibrations at Γ, with the response to a field in r²SCAN", "program": "dft", "known_error": "In our tests on six simple semiconductors and halides, the electrons' coupling lay within 20% of the value that follows from measurements in five (listed by Devreese, arXiv:cond-mat/0004497) and was half of it in CuCl (whose measured phonon we took from memory), and holes, edges of d or f bands and compounds of Pb, Bi or Po weren't tested."}, "notes": ["Spin–orbit coupling is left out. Where an edge is made of the levels of Sb or Se, other than s levels, it can change that carrier's mass severalfold, and the other values change with the mass.", "Masses are in electron masses, at the polar phonons' energy from each band edge, and α is the Fröhlich coupling. The model leaves out short-range forces, which can trap a carrier whatever its α.", "Here k is in the reciprocal vectors of the cell that is given.", "The remaining notes are on the crystal's structure and ground state.", "The gap in r²SCAN+rVV10 is typically 20 to 30% too narrow, by our tests."], "caution": "Some of these results are doubtful; see the notes after them.", "values": {"electron_frohlich_coupling": 1.37, "electron_polaron_binding_meV": 32, "electron_polaron_mass_m_e": 0.63, "hole_frohlich_coupling": 1.6, "hole_polaron_binding_meV": 38, "hole_polaron_mass_m_e": 1.6, "mean_longitudinal_polar_phonon_meV": 24}, "structure": {"cell": {"a": 7.746, "b": 11.295, "c": 12.222, "alpha": 90.31, "beta": 108.35, "gamma": 90}, "sites": [["Sb", "2i", 0.0511, 0.4671, 0.3536], ["Sb", "2i", 0.113, 0.3342, 0.9701], ["Sb", "2i", 0.1396, 0.8228, 0.5312], ["Sb", "2i", 0.2049, 0.96, 0.1508], ["Sb", "2i", 0.3083, 0.0334, 0.8532], ["Sb", "2i", 0.3606, 0.168, 0.473], ["Sb", "2i", 0.3928, 0.6721, 0.0293], ["Sb", "2i", 0.4448, 0.5336, 0.6462], ["Se", "2i", 0.0186, 0.1958, 0.7832], ["Se", "2i", 0.0961, 0.8691, 0.944], ["Se", "2i", 0.2711, 0.3048, 0.2863], ["S", "2i", 0.0633, 0.0613, 0.3783], ["S", "2i", 0.1461, 0.3757, 0.5458], ["S", "2i", 0.187, 0.5591, 0.1204], ["S", "2i", 0.2284, 0.6893, 0.7044], ["S", "2i", 0.3143, 0.4431, 0.8739], ["S", "2i", 0.3492, 0.6203, 0.4515], ["S", "2i", 0.3983, 0.1231, 0.0468], ["S", "2i", 0.4345, 0.9414, 0.6212], ["S", "2i", 0.4776, 0.8063, 0.2051]], "relaxed_in": "r²SCAN+rVV10", "starting_structure": "an ordered model of a disordered alloy, made by putting other elements into a structure from the Materials Project or the Crystallography Open Database and relaxing it with the learned potential PET-OMat"}, "ground_state": {"method": "r²SCAN+rVV10", "program": "dft", "energy_above_hull_meV_per_atom": 4, "magnetic_order": "none"}, "notes_on_the_results": {"notes": ["ε∞ is 12.04 and ε₀ is 66.8, and 1/ε∞ − 1/ε₀, as a mean over directions, is 0.0655. The longitudinal polar modes that screen most lie between 13 and 37 meV.", "Electrons, at the zone-boundary point k = (0, 0.5, 0): the conductivity mass is 0.42, and α uses ⟨√m⟩² = 0.68, over 2 bands. Summed over the polar modes, α is 1.37, and with a mean phonon of 23 meV the length √(ħ/2mω) is 15.7 Å. The polaron is bound by 31.5 meV, and its mass is 0.63. With the band's anisotropy, the coupling adds to the polaron's mass, to first order, as α = 2.13 would in a round band. By direction and band, the masses run from about 0.16 to 5.4 or more, so one mass stands for them only roughly.", "Holes, at a point near k = (0.01, −0.16, 0.43): the conductivity mass is 1.2, and α uses ⟨√m⟩² = 0.97. Summed over the polar modes, α is 1.60, and with a mean phonon of 23 meV the length √(ħ/2mω) is 13.0 Å. The polaron is bound by 38.1 meV, and its mass is 1.6. With the band's anisotropy, the coupling adds to the polaron's mass, to first order, as α = 1.87 would in a round band. By direction and band, the masses run from about 0.42 to 2.0 or more, so one mass stands for them only roughly.", "Each band within 0.12 eV of an edge is calculated out to 0.4 Å⁻¹ from it, and interpolated smoothly between the calculated directions. The conductivity mass is from the carriers' mean squared speed in those bands, by Boltzmann's weights. Their kT is set to two fifths of the phonons' energy, so that a parabolic band's current would be carried at that energy.", "For the coupling and the range of masses, a band is taken as a parabola in each direction, which understates α and the polaron's mass where it flattens further out. Where it doesn't reach the phonons' energy, the parabola is fitted where it comes nearest to that, and is rough. In the coupling, a split-off band counts by its Boltzmann factor at 300 K, or is left out if it's over 0.04 eV away and flat in some direction. A polaron's mass is the conductivity mass times the factor that Feynman's whole solution gives for the ellipsoid that best fits its band.", "With so narrow a calculated gap, ε∞ and a light band's mass can be far off, and the polarons' values with them."]}, "run_times": {"this_property": ["r²SCAN+rVV10 finite-difference Γ-point phonons with their ground state, 2 runs (40 atoms): 43 min (24 k-points) and 2.3 h (90 k-points) on 16 vCPUs (AMD EPYC).", "r²SCAN DFPT permittivity and Born charges with their ground state (40 atoms, 24 k-points, further k-points of its own for the field's response): 9.4 min on 16 vCPUs (AMD EPYC).", "r²SCAN+rVV10 single point with band energies, 3 runs (40 atoms, 12 k-points): from 16 s (bands at 1 k-point) to 3.9 min (bands at 393 k-points) on 16 vCPUs (AMD EPYC), summing to 6.8 min.", "Together these used 53 vCPU-hours."]}}